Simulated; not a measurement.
{"formula": "TiAg2", "space_group": "P4/nmm", "property": "optical response and colour of a metal", "method": {"name": "r²SCAN", "program": "dft", "known_error": "In our tests on 21 metals, its reflectance near 633 nm missed the measured one by 4 percentage points in the median, but by 19 to 28 in copper, TiN and AuAl₂, and in an earlier test by 38 in VN."}, "notes": ["The spectrum is that of independent particles, without local fields or spin–orbit coupling. The free electrons' damping isn't calculated, but taken as 0.1 eV. The transitions between bands are smeared by 0.1 eV, and their lifetimes, which would smooth peaks and dips, are left out.", "A reflectance is a flat surface's at normal incidence, and the colour is that of its mirror reflection in daylight. They and ε are means over polarisations. The film is free-standing and has that mean ε, and the sunlight is AM1.5G. The sphere is far smaller than the wavelength, and a value for a range is a mean over photon energy.", "r²SCAN puts the filled d bands of Ag too high, so any transitions from them begin too low, in a true metal by some tenths of an eV.", "The lowest plasmon is taken as the first energy at which ε₁ rises through zero with an ε₂ under 2, or under 5 if that zero is sharp. The strongest peak of energy loss can lie far higher. Over 8 eV ε₁ often grazes zero, so the plasmon can be many eV wide, and another zero could have counted. Its energy hasn't been tested against measurement."], "caution": "The crystal's structure or ground state is in some doubt; see the notes after the results.", "values": {"unscreened_plasma_energy_of_free_electrons_eV": 4.99, "least_unscreened_plasma_energy_over_polarisations_eV": 4.54, "polarisation_of_plasmon_and_onset": "across c", "lowest_plasmon_eV": 9.52, "interband_onset_eV": null, "reflectance_percent": {"450 nm": 68, "550 nm": 70, "633 nm": 66, "650 nm": 65}, "permittivity_at_633_nm": {"ε1": -8.7, "ε2": 30}, "interband_ε2": {"0.5 eV": 48, "0.75 eV": 39, "1 eV": 39, "1.25 eV": 31, "1.5 eV": 26, "2 eV": 29, "3 eV": 7.1, "5 eV": 4.8}, "plasmonic_quality_−ε1/ε2_at_633_nm": 0.29, "colour_CIELAB": {"L*": 87, "a*": -2, "b*": 1, "C*": 3}, "sunlight_absorbed_by_an_opaque_piece_percent": 33, "daylight_through_a_10_nm_film_percent": 18, "width_of_hyperbolic_range_eV": 0.0, "absorption_of_a_small_sphere_in_water_um2_per_um3": {"400 to 700 nm": 17, "700 to 1350 nm": 4.5}, "mean_interband_ε2_from_800_to_2500_nm": 35}, "structure": {"origin_choice": 2, "cell": {"a": 2.87, "c": 12.526}, "sites": [["Ti", "2c", 0.25, 0.25, 0.0763], ["Ag", "2c", 0.25, 0.25, 0.4169], ["Ag", "2c", 0.25, 0.25, 0.7517]], "relaxed_in": "r²SCAN", "starting_structure": "a calculated one from the Alexandria database"}, "ground_state": {"method": "r²SCAN", "program": "dft", "energy_above_hull_meV_per_atom": 11, "magnetic_order": "none"}, "notes_on_the_results": {"notes": ["The free electrons' plasma energy is 4.99 eV (5.2 across c and 4.5 along c). The plasmon is given for light polarised across c, where the crystal conducts best. That polarisation's ε₁ first rises through zero at 1.49 eV, but with an ε₂ of 26 that is too damped to count as a plasmon. The lowest zero that is sharp, or has little loss, is the plasmon at 9.52 eV. By axis, the lowest plasmons are: none under 8 eV (a zero at 1.49 eV is too damped) across c and 3.54 eV along c.", "Up to 8 eV, the mean ε₂ of the transitions between bands has a local peak of 8.1 at 3.8 eV. For light polarised across c, the ε₂ of the transitions between bands is already over 1 at 0.3 eV, the lowest energy that is looked at, so no onset is given. A clear window, in which it stays under 1 just above the plasmon, is looked for only where the plasmon lies under 5 eV.", "At 633 nm, depending on the polarisation, it reflects 64% across c and 69% along c, a contrast of 5 points.", "Between 0.5 and 5 eV, a small sphere of it in water absorbs with its most prominent peak at 3.44 eV, where its cross-section for each volume is 55 μm² per μm³ and ε is −1.2 + 5.0i for the polarisation that absorbs most. By 5 eV that cross-section has risen further, to 96. The sphere's plasmon needs ε₁ near −3.5 and a small ε₂.", "From 3.54 eV to 3.87 eV, ε₁ is negative for one polarisation and positive for another, and that is the widest of several such stretches. But to count as hyperbolic it has to be larger in size than ε₂ in both, and no such range is 0.05 eV wide. Within that stretch it comes nearest at 3.68 eV, where ε is −2.7 + 7.4i across c and 2.1 + 6.6i along c.", "The remaining notes are on the crystal's structure and ground state.", "Learned potentials relaxed some other structures of this formula and put them higher, and DFT didn't calculate them, so one may still be lower."]}, "run_times": {"this_property": ["r²SCAN single point with independent-particle optics (6 atoms, 576 k-points, 42 empty bands): 6.6 min on 4 vCPUs (AMD EPYC)."]}}